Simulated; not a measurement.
{"formula": "IrAs2", "space_group": "P2_1/c", "property": "relaxed structure and ground state", "method": {"name": "r²SCAN", "program": "VASP 6.6.1", "in_general": "The crystal is relaxed with density functional theory in VASP, a plane-wave PAW code, using r²SCAN, a meta-GGA functional, with spin. DFT starts from a learned potential's guess (PET-MAD or PET-OMat) where that lies near the starting structure, and from the starting structure too where the guess goes far. A few collinear magnetic orders are tried wherever a moment survives, and the relaxation keeps the starting symmetry unless such an order lowers it. All this is at 0 K, for perfectly ordered crystals, without zero-point energy, spin–orbit coupling, a Hubbard U or long-range dispersion forces. VASP gives the energies, forces and stresses, and our own optimiser moves the atoms and the cell, with the stress corrected for the finite cutoff."}, "values": {"volume_Å3_per_atom": 17.64, "density_g_per_cm3": 10.73, "formation_energy_eV_per_atom": -0.56, "cohesive_energy_eV_per_atom": 4.83, "band_gap_eV": 0.89, "least_direct_gap_eV": 1.18, "magnetic_order": "none"}, "structure": {"cell": {"a": 6.091, "b": 6.097, "c": 6.19, "beta": 112.92}, "sites": [["Ir", "4e", 0.2277, 0.0004, 0.2087], ["As", "4e", 0.1614, 0.129, 0.8161], ["As", "4e", 0.3456, 0.6255, 0.1265]], "relaxed_in": "r²SCAN", "starting_structure": "a measured one from the Crystallography Open Database", "before_relaxation": {"space_group": "P2_1/c", "cell": {"a": 6.055, "b": 6.072, "c": 6.159, "beta": 113.2}, "sites": [["Ir", "4e", 0.218, 0, 0.207], ["As", "4e", 0.162, 0.134, 0.818], ["As", "4e", 0.349, 0.625, 0.13]]}}, "measured": ["Measured at an unlisted temperature: a = 6.055 Å, b = 6.072 Å, c = 6.159 Å and β = 113.20° (Acta Chemica Scandinavica, 1971; COD 9009907). The relaxed volume is 1.7% larger. In the measured cell, the relaxed fractional coordinates put every atom within 0.06 Å of its measured place. One Ir atom's nearest Ir in the measured crystal lies at 2.86 Å, and in the relaxed one those two lie 2.96 Å apart. Either the calculation or the measurement may be at fault, since published coordinates are often much less sure than the cell."], "notes_on_the_results": {"notes": ["Relaxed IrAs₂: space group P2_1/c, 12 atoms in the primitive cell, 17.64 Å³ per atom, 10.73 g/cm³", "Neighbours: Ir has 6 As at 2.43 to 2.52 Å and 1 Ir at 2.96 Å [IrAs₆ octahedron, angles 81 to 105°]. As1 has 3 Ir (2 at 2.43 and 1 at 2.45 Å) and 1 As at 2.46 Å. As2 has 1 As at 2.46 Å and 3 Ir (2 at 2.51 and 1 at 2.52 Å).", "Formation energy: −0.560 eV per atom, from fcc Ir (space group Fm-3m) and black As (space group Cmce, not its usual form).", "Magnetism: no moments survive from a start with parallel spins.", "Band gap (r²SCAN): 0.89 eV, indirect, from the zone-boundary point k = (0.5, 0, 0) to Γ. The least direct gap is 1.18 eV, at a point near k = (0.43, 0.49, −0.54). Here k is in the reciprocal axes of the conventional cell."]}, "run_times": {"this_calculation": ["VASP, r²SCAN single point (12 atoms, 3×3×3 k-mesh, spin-polarised, light settings): 2.8 min on 4 vCPUs (Intel Xeon).", "VASP, r²SCAN single point (12 atoms, 96 k-points): 3.0 min on 16 vCPUs (AMD EPYC).", "The learned potential PET-OMat, finite-difference Hessian to precondition DFT's relaxation (12 atoms): 11 s on 4 vCPUs (AMD EPYC).", "VASP, r²SCAN relaxation (12 atoms, 3×3×3 k-mesh, 3 steps): 2.5 min on 16 vCPUs (Intel Xeon).", "VASP, r²SCAN single point with band energies (12 atoms, 96 k-points, bands at 360 k-points): 15 min on 16 vCPUs (AMD EPYC).", "Together these used 5.7 vCPU-hours."]}}